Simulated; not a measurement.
{"formula": "K2S2", "space_group": "P6_3/mmc", "property": "relaxed structure and formation energy", "method": {"name": "r²SCAN+rVV10", "program": "dft"}, "notes": ["A learned potential took the relaxation's first steps, and DFT finished it. No distortion of lower symmetry was looked for, except any that an order of spins or orbitals brings, so the crystal may be unstable against one.", "The hull is built from a list of measured and predicted phases of these elements, in the same method. Most of those were relaxed by a learned potential and then loosely by DFT, which in a few left the potential's cell as it was.", "A label such as K1 counts that element's sites, in the structure's order.", "The formation energy is relative to bcc K and orthorhombic S₈.", "The gap in r²SCAN+rVV10 is typically 20 to 30% too narrow, by our tests."], "values": {"formation_energy_eV_per_atom": -1.11, "energy_above_hull_meV_per_atom": 8, "cohesive_energy_eV_per_atom": 3.11, "band_gap_eV": 1.92, "gap_is_direct": true, "least_direct_gap_eV": 1.92, "density_g_per_cm3": 2.03, "volume_Å3_per_atom": 29.13, "magnetic_order": "none", "dimensions_of_bonding": 3, "is_polar": false, "nearest_neighbours_Å": {"S–S": 2.15, "K–S": 3.1}, "neighbours": {"K1": "6 S at 3.31 Å [KS₆ octahedron, angles 81 to 99°]", "K2": "6 S at 3.10 Å", "S": "1 S at 2.15 Å and 6 K (3 at 3.10 and 3 at 3.31 Å)"}, "shortest_distances_of_other_pairs_Å": {"K–K": 3.93}, "lowest_mixture_of_other_formulas": [{"formula": "K2S3", "space_group": "Cmc2_1", "share_of_atoms": 0.556, "formation_energy_eV_per_atom": -0.972, "structure_is_from": "the Materials Project"}, {"formula": "K5S3", "space_group": "I4/m", "share_of_atoms": 0.444, "formation_energy_eV_per_atom": -1.234, "structure_is_by_analogy": true}], "energy_above_that_mixture_meV_per_atom": -22}, "measured": ["Measured on K2S2 (P-62m): density 1.95 g/cm³.", "Measured on K2S2 (P-62m): density 1.973 g/cm³.", "Measured on K2S2 (Na2O2 type, P-62m): density 1.89 g/cm³ (sample heated to 320 C under N2).", "Measured on K2S2 (P-62m): formation enthalpy -432.2 kJ/mol (298 K).", "Measured on K2S2 (P-62m): formation enthalpy -1.12 eV/atom (298 K)."], "structure": {"cell": {"a": 5.039, "c": 10.597}, "sites": [["K", "2a", 0, 0, 0], ["K", "2c", "1/3", "2/3", 0.25], ["S", "4f", "1/3", "2/3", 0.6488]], "relaxed_in": "r²SCAN+rVV10", "before_relaxation": {"source": "a calculated one from the Alexandria database", "space_group": "P6_3/mmc", "cell": {"a": 5.105, "c": 11.008}, "sites": [["K", "2a", 0, 0, 0], ["K", "2c", "1/3", "2/3", 0.25], ["S", "4f", "1/3", "2/3", 0.6523]]}}, "notes_on_the_results": {"notes": ["The crystal lies 8 meV per atom above another structure of this formula, one from the Materials Project in space group P-62m. That structure has a formation energy of −1.119 eV per atom and 30.0 Å³ per atom, and is listed with 12 atoms in its primitive cell. On its own mesh of k-points, that structure's gap is 1.9 eV in r²SCAN+rVV10. The Materials Project or the COD lists a sample in that space group.", "The relaxed crystal is itself among the listed phases, one built by analogy with a form of KTe.", "No moments survive from a start with parallel spins.", "The band gap is direct, at Γ."], "on_the_method": {"known_error": "On compounds with a large volume per atom in our tests, it missed measured formation enthalpies by 0.06 eV per atom and volumes by 1.7% on average. Its competing phases and elements may have used any of our builds. Put on one zero, their energies agreed within 0.13 meV per atom in nine of ten, but about one magnetic run in fifty ended in another state."}}, "run_times": {"relaxation_and_ground_state": ["The learned potential PET-MAD, first guess at the structure, which DFT may not use (8 atoms): 12 s on 4 vCPUs (AMD EPYC).", "r²SCAN+rVV10 single point, 2 runs (8 atoms): 8 s (256 k-points) and 10 s (75 k-points, spin-polarised) on 4 vCPUs (Intel Xeon).", "r²SCAN+rVV10 relaxation (8 atoms, 75 k-points, 5 steps): 10 s on 4 vCPUs (Intel Xeon).", "r²SCAN+rVV10 single point with band energies, 2 runs (8 atoms, 75 k-points): 8 s (bands at 36 k-points) and 8 s (bands at 3 k-points) on 4 vCPUs (Intel Xeon).", "Together these used 3.7 vCPU-minutes."]}}